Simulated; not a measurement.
{"formula": "MgGeO3", "space_group": "C2/c", "property": "point defect", "of": {"defect": "Al on Mg's site", "site": ["Mg", "4e", 0, 0.0926, 0.25]}, "method": {"name": "r²SCAN supercell at one k-point, searched from several starting structures in PBEsol, corrected for its size, and set against HSE06's band edges", "program": "VASP 6.6.1, with our DFT code for the band edges and the permittivity, and pydefect 0.10.1 for the correction", "known_error": "Twenty donors' levels were 0.15 eV from measured ones on average, but the seven deeper than 0.1 eV were 0.4 off and the worst 1.4; formation energies were 0.5 eV off for Schottky and Frenkel pairs, nearly all in halides, and a like calculation of neutral oxygen vacancies was 0.8 eV off."}, "notes": ["Charges from +1 to −1 were calculated, in a supercell of 80 atoms whose images lie 10.0 Å apart. There, at one mean-value k-point, away from Γ, VASP relaxed nine defect structures with PBEsol, and then, with r²SCAN, the best at each charge that the defect held. A relaxation stops, often at its first step in the second functional, once it is predicted to gain under 4 meV more in the first or 8 meV in the second, and that gain is counted. One that runs out of steps may have up to 50 meV left. The size correction (after Kumagai and Oba) uses a static permittivity of 7.5 to 9.0 by axis. Of two sites it is on the one that is lowest at a charge of +1, by 0.39 eV in PBEsol. Its other charges were started only there, and on another site its levels may differ.", "The remaining notes are on the crystal's structure and ground state.", "The gap in r²SCAN is typically 20 to 30% too narrow, by our tests."], "caution": "Some of these results are doubtful; see the notes after them.", "structure": {"cell": {"a": 9.604, "b": 8.931, "c": 5.163, "beta": 100.84}, "sites": [["Mg", "4e", 0, 0.0926, 0.25], ["Mg", "4e", 0, 0.7305, 0.25], ["Ge", "8f", 0.1997, 0.4052, 0.29], ["O", "8f", 0.116, 0.0904, 0.6309], ["O", "8f", 0.1172, 0.2566, 0.1182], ["O", "8f", 0.1389, 0.4302, 0.5981]], "relaxed_in": "r²SCAN", "starting_structure": "a measured one from the Crystallography Open Database"}, "values": {"host_band_gap_eV": 4.59, "stable_charges": [1, 0], "further_charges_may_be_stable": true, "transition_levels": [{"charges": "+1/0", "above_valence_band_eV": null, "below_conduction_band_eV": null}], "formation_energy_with_fermi_level_at_valence_band_top_eV": {"+1": -2.76, "0": null}, "formation_energy_with_fermi_level_in_mid_gap_eV": -0.46, "growth_for_these_energies": {"favours_the_defect": "most", "chemical_potentials_from_elements_at_0_K_eV": {"Al": -4.23, "Mg": -3.58}, "in_equilibrium_with": ["elemental Ge", "solid GeO₂ from the Materials Project", "solid Al₂GeO₅ (structure by analogy)"]}}, "ground_state": {"method": "r²SCAN", "program": "our DFT code", "energy_above_hull_meV_per_atom": 0, "magnetic_order": "none"}, "notes_on_the_results": {"notes": ["Aligned by the mean electrostatic potential, HSE06's valence-band top lies 0.84 eV below r²SCAN's, and its conduction-band bottom 0.30 eV above r²SCAN's, whose gap is 3.45 eV with the supercell's settings. Unless it is said below, a deep level stays put while those edges move, so its depth changes by that edge's shift.", "The level (+1/0) isn't settled: at a charge of 0, the search for a trapped electron found only one that has at most a quarter of its orbital on any one atom, and whose depth this method can't give. Such a carrier can still be a small polaron that one atom shares with its neighbours. By r²SCAN or r²SCAN+rVV10, with the self-interaction taken out, most that we examined had over two thirds of their orbital on seven atoms. It isn't known whether the defect can turn negative.", "At a charge of +1, it has 6 O at 1.90 to 1.99 Å, where Mg had 6 O at 2.04 to 2.13 Å.", "These further numbers aren't settled. At a charge of 0 the search for a trapped electron found one that is bound by 0.33 eV, but only 19% of it lies on its leading atom. The distortion that traps the electron costs 2.25 eV, so that its light would peak at 2.01 eV.", "These numbers aren't settled, and are only for information. With the Fermi level at the valence-band top, the formation energy came out at 1.75 eV or less at a charge of 0. A bound isn't a run's energy, but that of the next charge with a weakly bound carrier added.", "O₂ is taken as no richer than at 1000 K and 1 bar, and all else is at 0 K. With the Fermi level less than 2.76 eV above the valence-band top its energy is below zero, so it would form until it had pushed the Fermi level back.", "Only the nearest neighbours are listed, so longer bonds may be left out. HSE06 often makes so wide a gap too narrow, by a few tenths of an eV or, in the widest, by over 2 eV, so levels may lie further from one edge or both than is given, and one just inside the true gap may be missed. The edges' error also passes into the formation energies of charged states, and of those with a shallow or localised carrier."]}, "run_times": {"this_property": ["Our DFT code, r²SCAN single point (20 atoms, 48 k-points): 9 s on 4 vCPUs (AMD EPYC).", "Our DFT code, HSE06 single point with band energies (20 atoms, 30 k-points, bands at 1 k-point): 48 s on 16 vCPUs (AMD EPYC).", "Our DFT code, r²SCAN single point with band energies (20 atoms, 90 k-points, bands at 4 k-points): 15 s on 4 vCPUs (AMD EPYC).", "Our DFT code, r²SCAN DFPT Γ-point phonons, permittivity and Born charges with their ground state (20 atoms, 48 k-points, further k-points of its own for the field's response): 42 s on 16 vCPUs (AMD EPYC).", "pydefect, finite-size charge corrections, 11 runs: 2 to 3 s each on 4 vCPUs (Intel Xeon), summing to 23 s.", "Its runs, timed or not, include those on the perfect crystal, and any on an element, but not those behind its hull of competing phases."]}}